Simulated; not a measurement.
{"formula": "RbAuUSe3", "space_group": "Cmcm", "property": "refractive index and optical absorption", "method": {"name": "r²SCAN+rVV10 by independent particles, moved to HSE06's gap, without excitons, local fields, phonons or spin–orbit coupling", "program": "dft", "known_error": "We have no test on magnets, and in our tests on 54 other crystals with direct gaps over 1.2 eV, it missed the refractive index measured below the gap by 3% on average."}, "notes": ["Spin–orbit coupling, which is left out, splits a partly filled f shell, and may change the gap and this spectrum markedly.", "The onsets share the error of HSE06's gap. We have no test on such magnets, and in our tests on four magnetic dioxides of actinides HSE06 missed the measured gap by 0.3 eV on average.", "Coordinates of k are in the reciprocal axes of the conventional cell.", "The remaining notes are on the crystal's structure and ground state.", "A partly filled 5f shell has several states in r²SCAN, and a calculation can end in one that is up to 0.1 eV per atom above the lowest, with another gap and another ranking of the magnetic orders.", "The ground state's moments on uranium are the spins alone, without the orbital moments that spin–orbit coupling brings. The real moments on uranium, and their order, may be quite different, or they may vanish.", "r²SCAN puts the filled 5f levels of uranium too high and the empty ones too low, so the real gap may be much wider than r²SCAN's.", "r²SCAN+rVV10 can choose the wrong magnetic order, or give one to a crystal that really has none."], "caution": "The crystal's structure or ground state is in some doubt; see the notes after the results.", "structure": {"cell": {"a": 4.171, "b": 15.013, "c": 10.738}, "sites": [["Rb", "4c", 0, 0.2517, 0.25], ["Au", "4c", 0, 0.5442, 0.25], ["U", "4a", 0, 0, 0], ["Se", "4c", 0, 0.9336, 0.25], ["Se", "8f", 0, 0.3707, 0.5438]], "relaxed_in": "r²SCAN+rVV10", "starting_structure": "a calculated one from the Materials Project"}, "values": {"refractive_index_at_long_wavelengths": 2.51, "electronic_permittivity": 6.32, "refractive_index_at_589_nm": 2.86, "refractive_index_at_589_nm_by_polarisation": {"along a": 2.86, "along b": 2.47, "along c": 3.21}, "birefringence_at_long_wavelengths": 0.336, "birefringence_at_589_nm": 0.738, "abbe_number": null, "onset_of_direct_absorption_at_1_per_μm_eV": 2.2, "onset_above_band_gap_eV": 0.29, "onset_of_direct_absorption_at_10_per_μm_eV": 2.28, "direct_absorption_at_589_nm_per_μm": 0, "efficiency_of_an_ideal_solar_cell_0.5_μm_thick_by_direct_absorption_percent": 13.4}, "ground_state": {"method": "r²SCAN+rVV10", "program": "dft", "energy_above_hull_meV_per_atom": 0, "magnetic_order": "ferromagnetic", "kind_of_order_is_decided_in_this_method": false}, "notes_on_the_results": {"notes": ["Every transition is moved up by 1.41 eV, which makes the least direct gap 2.11 eV, as in HSE06. The band gap in HSE06 is 1.91 eV, and without a phonon or the flip of a spin nothing is absorbed between the two.", "The transition across r²SCAN+rVV10's least direct gap, at a point near k = (0.35, 1, 0), is forbidden or nearly so: its Kane energy 2|p|²/m is under 0.01 eV. The first transition at that point whose mean Kane energy is 1 eV or more lies 2.84 eV higher.", "Some polarisation reaches 1 per μm at 2.19 eV, and at 2.27 eV all of them do, a spread of 0.08 eV. By axis, it is first reached at 2.23 eV along a, 2.27 eV along b and 2.19 eV along c.", "Up to 9 eV, the mean ε₂, smoothed, has peaks of 2.4 at 2.4 eV, 3.1 at 3.3 eV and 7.8 at 6.0 eV.", "The mean index doesn't rise from 656 nm to 486, where it is 2.72 and 2.43, so it has no Abbe number.", "Sunlight (AM1.5G) offers 16.7 mA/cm² above the band gap of 1.91 eV, of which a film 500 nm thick on a mirror, with no reflection at its front, absorbs 9.1 by direct transitions. With only the radiative loss of a perfect absorber with that gap, a film's efficiency would be 13.4%. That is as uncertain as the absorption near the edge.", "The shift exceeds the gap that it corrects, so the strength of the absorption near the edge is uncertain. Where that absorption is strong, the index is uncertain too, even at long wavelengths. In a magnet one shift for all transitions is crude, and those within an ion's own shell, which colour many such crystals, are missing. With uranium, spin–orbit coupling could lower the edge by anything from almost nothing to about 1.2 eV, depending on which states form it. If p, d or f levels of Au and uranium form a band edge, spin–orbit coupling mixes them, which can brighten a weak or forbidden transition, though not one that parity forbids, and can shrink the spread between polarisations. r²SCAN+rVV10 misplaces the f levels of uranium, so the transitions from or to them are unreliable.", "The remaining notes are on the crystal's structure and ground state.", "The magnetic order is undecided, since the lowest states are too close to rank with confidence.", "The magnetic order is in doubt, since the runs that ranked the orders may have filled the orbitals differently."]}, "run_times": {"this_property": ["HSE06 single point with band energies, 2 runs (12 atoms, 24 k-points, bands at 5 k-points, spin-polarised): 9.2 to 15 min each on 16 vCPUs (AMD EPYC).", "PBEsol+U single point, 2 runs (12 atoms, 10 k-points, spin-polarised): 14 to 54 s each on 4 vCPUs (AMD EPYC).", "PBEsol+U search for the lowest filling of the orbitals (12 atoms, 10 k-points, spin-polarised, light settings): 1.8 min on 4 vCPUs (AMD EPYC).", "r²SCAN+rVV10 single point with independent-particle optics, 2 runs (12 atoms, 120 k-points, spin-polarised): 4.5 min (1 k-point for the optics, 43 empty bands) and 12 min (84 empty bands) on 16 vCPUs (AMD EPYC).", "Together these used 11 vCPU-hours."]}}